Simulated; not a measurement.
{"formula": "Tl2OsBr2Cl4", "space_group": "C2/m", "property": "magnetic ground state among collinear orders", "method": {"name": "r²SCAN+rVV10", "program": "dft", "known_error": "On insulators without a U in our tests, it told rightly whether a magnet has a net moment or is an antiferromagnet in 124 of 135, missed measured ordered moments by 0.4 μB on average, and gave an order to 9 of 22 that really have none. Its competing phases and elements may have used any of our builds. Put on one zero, their energies agreed within 0.13 meV per atom in nine of ten, but about one magnetic run in fifty ended in another state."}, "notes": ["The moments are spins alone, and a site's is that within a sphere whose radius is about 0.4 of its atom's shortest bond. That holds only a third to three quarters of a 4d or 5d ion's spin.", "A label such as Cl1 counts that element's sites, in the structure's order.", "The values with spin–orbit coupling rest on a further run, with no atom moved and the spins started along c. All the others leave it out.", "Without a U, the gap in r²SCAN+rVV10 of a compound with moments on an open d shell can be several times too narrow.", "The magnetic orders were compared without spin–orbit coupling, which is strong on Os, and can change which is lowest."], "caution": "Some of these results are doubtful; see the notes after them.", "structure": {"cell": {"a": 10.057, "b": 10.277, "c": 6.854, "beta": 137.26}, "sites": [["Tl", "4h", 0, 0.2472, 0.5], ["Os", "2a", 0, 0, 0], ["Br", "4g", 0, 0.243, 0], ["Cl", "4i", 0.2227, 0, 0.4919], ["Cl", "4i", 0.2586, 0, 0.0511]], "relaxed_in": "r²SCAN+rVV10", "starting_structure": "a calculated one from the Alexandria database"}, "values": {"magnetic_order": "antiferromagnetic", "kind_of_order_is_decided_in_this_method": true, "net_moment_μB_per_formula_unit": 0.0, "site_moments_μB": {"Os": [1.13, -1.13], "Cl1": [0.09, -0.09]}, "with_spin_orbit": {"sizes_of_spin_moments_μB": {"Os": 1.04}}, "without_it_on_the_same_k_points": {"sizes_of_spin_moments_μB": {"Os": 1.13}}, "list_of_orders_from_another_structure_or_filling": [{"order": "the ground state's order (spins opposed in all of the Os–Os pairs at 6.89 Å and half at 7.02 Å)", "energy_meV_per_magnetic_atom": -15.2}, {"order": "spins opposed in half of the Os–Os pairs at 6.89 Å and half at 7.02 Å", "energy_meV_per_magnetic_atom": -8.8}, {"order": "spins opposed in none of the Os–Os pairs at 6.89 Å and all at 7.02 Å", "energy_meV_per_magnetic_atom": -7.7}, {"order": "parallel spins", "energy_meV_per_magnetic_atom": 0}]}, "ground_state": {"method": "r²SCAN+rVV10", "program": "dft", "energy_above_hull_meV_per_atom": 3}, "notes_on_the_results": {"notes": ["By their coarse meshes of k-points, the list's energies can be several meV off.", "The runs in the list of orders had another structure, spin state or filling of the orbitals than the ground state, so their energies don't measure the coupling of its spins.", "Spins are opposed in all of the Os–Os pairs at 6.85 Å and in all at 6.93 Å. The spins form alternating (001) layers, 4.7 Å apart. With its spins parallel, the net moment is 2.00 μB per formula unit, which counts the spin outside the spheres too.", "This is the lowest state found from six collinear starts. The list's distances and energies, per Os, are from rougher runs with fewer k-points, on the structure to which parallel spins first relaxed. With the two compared states relaxed and with the full k-points, this state lies 5.0 meV per Os below parallel spins. The list leaves out the state without moments, which lies at +465. In the list, the state at 0 is a metal.", "Parallel spins gain 24 meV per Os by a distortion that changes the crystal's symmetry, to which an opposed order led, and the comparison allows for that."]}}